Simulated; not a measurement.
{"formula": "BeO", "space_group": "P6_3mc", "property": "Bader charges", "method": {"name": "r²SCAN, with Bader's analysis of the density", "program": "our DFT code", "known_error": "In our tests on over 100 crystals, our DFT code's and VASP's mean charges of an element differed by 0.01 e in the median, and by about 0.3 e at most, in perchlorates, where our DFT code's match a calculation with all the electrons."}, "notes": ["A Bader charge is not an oxidation state: in a salt it's usually smaller, and in an alloy it also counts how the atoms share the space.", "Our own script averages the atoms' charges, and gives any maximum of the density on a bond between two like atoms of a non-metal or metalloid to those atoms.", "The remaining notes are on the crystal's structure and ground state.", "The gap in r²SCAN is typically 20 to 30% too narrow, by our tests."], "values": {"mean_charges_e": {"Be": 1.76, "O": -1.76}, "mean_basin_volumes_Å3": {"Be": 1.4, "O": 12.3}}, "structure": {"cell": {"a": 2.69, "c": 4.37}, "sites": [["Be", "2b", "1/3", "2/3", 0], ["O", "2b", "1/3", "2/3", 0.3777]], "relaxed_in": "r²SCAN", "starting_structure": "a measured one from the Crystallography Open Database"}, "ground_state": {"method": "r²SCAN", "program": "our DFT code", "energy_above_hull_meV_per_atom": 0, "magnetic_order": "none"}, "run_times": {"this_property": ["Our DFT code, r²SCAN single point with Bader charges (4 atoms, 1,764 k-points): 2 s on 4 vCPUs (Intel Xeon)."]}}